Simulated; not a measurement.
{"formula": "Mg2InPN4", "space_group": "Pmn2_1", "property": "surface energy and band edges", "of": {"face": "(2 3 0)", "termination": "MgIn (out of Mg4In2P2N4), with N at 0.16 Å, N at 0.25 Å, Mg3InP2N4 (out of Mg4In2P2N4) at 1.59 Å and N at 1.79 Å beneath it as cut"}, "method": {"name": "r²SCAN on a slab, with HSE06 for the band edges that are marked so", "program": "dft", "known_error": "In our tests on ten faces, ionisation energies were on average 0.4 eV off in HSE06 and 0.8 in r²SCAN, and up to 1.1 and 1.7 too low (MgO), and seven faces' affinities 0.3 and 0.4 eV off on average, and up to 0.9 and 1.2; the surface energy is untested."}, "notes": ["The band edges are the crystal's own, and leave out the face's states in the gap.", "The cut isn't flat, but goes round some atoms.", "The cut breaks 10.3 Mg–N (2.07 to 2.08 Å) and 3.4 In–N (2.19 Å) bonds per nm², for the two new faces together.", "The slab is bare and stoichiometric. A learned potential (PET-OMat) chose its cut and starting positions, from which r²SCAN relaxed it, with its middle held. A reconstruction may have been missed.", "The remaining notes are on the crystal's structure and ground state.", "The gap in r²SCAN is typically 20 to 30% too narrow, by our tests."], "values": {"surface_energy_J_per_m2": 1.61, "ionisation_energy_eV": 4.47, "electron_affinity_eV": 2.11, "ionisation_energy_hse06_eV": 4.98, "electron_affinity_hse06_eV": 1.76, "gap_at_face_eV": 1.78, "filled_surface_states_above_valence_top_eV": 0.25, "empty_surface_states_below_conduction_bottom_eV": 0.32, "tensile_surface_stress_averaged_over_directions_N_per_m": 0.2, "outer_atoms_move_out_from_slab_middle_A": {"In": -0.25, "Mg": -0.1}}, "structure": {"cell": {"a": 6.433, "b": 5.662, "c": 5.23}, "sites": [["Mg", "4b", 0.2472, 0.169, 0], ["In", "2a", 0, 0.3522, 0.4981], ["P", "2a", 0, 0.676, 0.9925], ["N", "2a", 0, 0.3938, 0.0828], ["N", "2a", 0, 0.6898, 0.6775], ["N", "4b", 0.2078, 0.8188, 0.1046]], "relaxed_in": "r²SCAN", "starting_structure": "a calculated one from the Alexandria database", "slab": {"atoms": 176, "thickness_A": 17.9, "surface_cell": {"a": 5.23, "b": 22.38, "gamma": 90.0}}}, "ground_state": {"method": "r²SCAN", "program": "dft", "energy_above_hull_meV_per_atom": 8, "magnetic_order": "none"}, "run_times": {"this_property": ["The learned potential PET-OMat, first guess at the structure, which DFT may not use (16 atoms): 15 s on 4 vCPUs (Intel Xeon).", "The learned potential PET-OMat, screening and relaxations of candidate slabs, 4 runs (at most 128 atoms): from 2.0 min (1 face) to 13 min (13 faces) on 16 vCPUs (AMD EPYC), summing to 21 min.", "r²SCAN relaxation in a fixed cell (32 atoms, 12 k-points, cell with vacuum, 5 steps): 41 s on 4 vCPUs (Intel Xeon Platinum 8375C).", "r²SCAN relaxation in a fixed cell, 2 runs (cell with vacuum, 5 steps): 4 s (48 atoms, 8 k-points) and 5 s (112 atoms, 4 k-points) on one H100 GPU.", "r²SCAN single point, 5 runs: from 10 s (16 atoms, 80 k-points) to 49 s (48 atoms, 12 k-points, cell with vacuum) on 4 vCPUs (Intel Xeon), summing to 1.9 min.", "r²SCAN single point (112 atoms, 4 k-points, cell with vacuum): 43 s on 16 vCPUs (AMD EPYC).", "r²SCAN relaxation in a fixed cell, 3 runs (cell with vacuum): from 28 s (48 atoms, 12 k-points, 4 steps) to 1.9 min (176 atoms, 4 k-points, 6 steps) on 16 vCPUs (Intel Xeon), summing to 3.2 min.", "r²SCAN single point, 10 runs: from 14 s (48 atoms, 16 k-points, cell with vacuum) to 7.9 min (96 atoms, 60 k-points, cell with vacuum) on 16 vCPUs (Intel Xeon), summing to 16 min.", "r²SCAN single point, 4 runs: from 17 s (32 atoms, 6 k-points, cell with vacuum) to 40 s (32 atoms, 32 k-points) on 4 vCPUs (Intel Xeon), summing to 2.0 min.", "r²SCAN single point with band energies, 3 runs (cell with vacuum): from 55 s (48 atoms, 16 k-points, bands at 22 k-points) to 7.7 min (176 atoms, 4 k-points, bands at 13 k-points) on 16 vCPUs (Intel Xeon), summing to 11 min.", "r²SCAN single point with band energies, 2 runs (16 atoms, bands at 1 k-point): 14 s (32 k-points) and 17 s (54 k-points) on 4 vCPUs (Intel Xeon).", "HSE06 single point with band energies (16 atoms, 54 k-points, bands at 2 k-points): 21 s on 16 vCPUs (Intel Xeon).", "HSE06 single point, 3 runs (cell with vacuum): from 59 s (32 atoms, 6 k-points) to 3.8 min (112 atoms, 3 k-points) on 16 vCPUs (Intel Xeon), summing to 6.1 min.", "Together these used 16 vCPU-hours and 9 s of an H100.", "These runs were for 5 cuts of its faces together."]}}